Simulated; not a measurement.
{"step": "CH2CCH* → CH2C* + CH*", "face": "RhAl(110)", "about": "Part of a network of reactions for the thermal atomic layer deposition of RhAl on itself. The slab was cut from the crystal at rev-vdW-DF2's lattice (a = 2.990 Å), and is 6.4 Å thick, with its lowest 50% of atoms held and Al and Rh outermost. In rev-vdW-DF2 it had the lowest surface energy of 8 endings of 5 low-index faces that aren't polar, each in its smallest cell, at chemical potentials midway between those of the film's equilibria with its two neighbouring solids. In rev-vdW-DF2's tests of this slab with Cl, CO and an adatom, a finer k-mesh than the energies' moved an energy of adsorption by up to 0.04 eV (2.3%), a wider cell (where the site was the same) by 0.009 eV (0.5%), and more held layers by 0.06 eV (3.7%), where the percentages are of those energies' mean size.", "method": "Plane-wave PAW DFT in our DFT code. rev-vdW-DF2 made the structures and vibrations, from starts that learned potentials proposed, and r²SCAN+rVV10, optB88-vdW and RPBE are single points on those structures. optB88-vdW is close kin to rev-vdW-DF2, so their agreement shows little, and RPBE has no dispersion, so it binds large fragments too weakly. A star marks what is adsorbed. Each fragment is alone in its cell on a clean face, where a film that grows is crowded and rough. Energies are electronic, with no zero-point energy unless they say so. The slab is Al32Rh32, with its lowest 32 atoms held, in a cell of 1.01 nm² by 22.5 Å, with a dipole correction. Its k-mesh is 2×2 shifted for structures and 3×3 for energies, which are extrapolated from a Gaussian smearing of 0.2 eV. Each energy had a search for lower electronic states. rev-vdW-DF2's also tested for a magnet, and the other methods have spin only where it found one. Wavenumbers are with the slab held still, so by the reduced mass the stretch of a bond to one of its atoms is too low, by up to about half where that atom is much the lighter. Reactants and products are each at their lowest found, and apart, from runs that aren't among those timed here. Atoms count as bonded within 1.22 times the sum of their covalent radii plus 0.1 Å, and hollows of different stacking aren't told apart.", "search": "The learned potential PET-MAD began 18 scans and 40 guesses with the bonds half made, and refined the lowest, which it also tried at 24 other places. Another learned potential climbed from 32 copies of the lowest tops. DFT tried 4 of the lowest paths, and a lower one may exist. Moves between sites and conformers are taken to be faster than the step. One calculator jumped between all these structures, which is the likely cause of any warning on its trajectory's energy.", "known_errors": ["Against 15 barriers of small molecules on Ru, Rh, Ir and NiAl, derived from measurements (three are those of functionals that match molecular beams, one of them RPBE), the mean absolute error was 0.41 eV (46% of the mean size) in rev-vdW-DF2, 0.50 (55%) in r²SCAN+rVV10, 0.35 (39%) in optB88-vdW and 0.16 (18%) in RPBE. On average rev-vdW-DF2 put the 7 from the gas 0.56 eV (77%) too low, the 5 splittings on the surface 0.29 eV (31%) too low and the 3 recombinations 0.28 eV (22%) too high. In rev-vdW-DF2, 29 differences between them of over 0.2 eV (0.87 on average) were 58% off, and 86% had the right sign. So rev-vdW-DF2 missed our pass mark (0.2 eV and 25%, with differences under 50% off and 85% right in sign). RPBE met it. Trends between faces are barely tested. No measured case had a halogen, a precursor or a large ligand, or was on Mo or a silicide.", "A random 162 steps were searched again on PET-MAD alone, about three times as hard and from another seed. In rev-vdW-DF2 its top was over 0.1 eV lower (about 14% of a typical barrier) in 24, and that much higher in 11. Only 10 of the lower ones were converged saddles that lead to the products, and those were at most 0.5 eV lower.", "As a test of the program alone, VASP made r²SCAN+rVV10 single points on the same structures for 1099 steps of smaller fragments without spin. Its barriers differed from our DFT code's by a mean 0.004 eV (0.6% of their mean size), and by at most 0.03."], "outcome": "The top is a saddle that was converged on DFT's forces, with a negative curvature along its mode. DFT relaxations from its two sides gave the structures before and after it. Those could stop at 0.05 eV/Å, so either may be a shelf and no true minimum.", "top_above_the_reactants_eV": {"rev-vdW-DF2": 1.76, "r²SCAN+rVV10": 1.89, "optB88-vdW": 1.75, "RPBE": 1.81, "range": "0.14 eV, 8% of their mean size (0.14 eV without RPBE)"}, "reaction_energy_eV": {"rev-vdW-DF2": 1.12, "r²SCAN+rVV10": 1.21, "optB88-vdW": 1.01, "RPBE": 1.23, "range": "0.22 eV, 19% of their mean size (0.20 eV without RPBE)", "signs": "agree"}, "rates": {"about": "By transition-state theory, at kT/h over the highest in free energy of the top and the two sides, with no tunnelling, diffusion or count of equivalent paths. Where two fragments meet, a constant is per site, and is to be multiplied by both coverages. The adsorbate's atoms vibrate harmonically on a rigid slab, with imaginary modes and those under 50 cm⁻¹ raised to that, which understates the entropy of what is loosely bound.", "°C": [200, 300, 400], "forward": {"rev-vdW-DF2_zero_point_change_to_the_top_eV": -0.08, "rev-vdW-DF2_prefactor_over_the_top_at_300_°C_per_s": "8.5e+12", "log10_rate_constant_per_s": {"rev-vdW-DF2": [-5.1, -1.9, 0.4], "r²SCAN+rVV10": [-6.5, -3.0, -0.6], "optB88-vdW": [-4.9, -1.7, 0.5], "RPBE": [-5.5, -2.3, 0.0], "range": [1.6, 1.3, 1.1], "range_without_RPBE": [1.6, 1.3, 1.1]}}, "backward": {"rev-vdW-DF2_zero_point_change_to_the_top_eV": -0.01, "rev-vdW-DF2_prefactor_over_the_top_at_300_°C_per_s": "7.4e+12", "log10_rate_constant_per_s": {"rev-vdW-DF2": [6.0, 7.3, 8.1], "r²SCAN+rVV10": [5.6, 6.9, 7.8], "optB88-vdW": [5.1, 6.5, 7.4], "RPBE": [6.8, 7.9, 8.7], "range": [1.7, 1.4, 1.3], "range_without_RPBE": [0.9, 0.8, 0.7]}}}, "in_rev-vdW-DF2": {"apart": {"CH2CCH*": "C to 2 Al and 1 Rh (×2); C to 1 Rh", "CH*": "C to 2 Al and 2 Rh", "CH2C*": "C to 1 Al and 2 Rh; C to 1 Rh"}, "along_the_path": {"before": {"eV_against_the_top_on_the_structures_mesh": -1.14, "parting_C1–C3_Å": 1.43, "bonded": "C to 2 Al and 1 Rh (×2); C to 1 Rh"}, "top": {"eV_against_the_top_on_the_structures_mesh": 0.0, "parting_C1–C3_Å": 2.09, "bonded": "C to 1 Al and 2 Rh (×2); C to 1 Rh"}, "after": {"eV_against_the_top_on_the_structures_mesh": -0.36, "parting_C1–C3_Å": 3.26, "bonded": "C to 1 Al and 2 Rh (×2); C to 1 Rh"}}, "at_the_top": {"bonds_to_the_slab_Å": {"C1–Al(s)": [1.94], "C1–Rh(s)": [2.17, 2.21], "C3–Al(s)": [1.99], "C3–Rh(s)": [2.14, 2.3], "C4–Rh(s)": [2.34]}, "own_bonds_Å": {"C1–H2": 1.09, "C3–C4": 1.39, "C4–H5": 1.09, "C4–H6": 1.1}, "bader_charge_e": -1.23, "bader_charges_e": {"C1": -0.72, "H2": 0.09, "C3": -0.61, "C4": -0.09, "H5": 0.05, "H6": 0.04}, "work_function_eV": {"clean": 5.05, "with_it": 4.67}, "d_band_centre_of_the_bonded_atoms_when_clean_eV": -1.61, "largest_move_of_a_slab_atom_Å": 0.42, "wavenumbers_cm-1": "181i 179 201 252 347 399 464 607 643 646 863 878 972 1279 1431 2996 3080 3088", "structure_Å": "C1 0.00 0.00 1.22; H2 0.12 -0.08 2.30; C3 -1.65 1.28 1.26; C4 -2.61 0.81 2.15; H5 -3.30 1.50 2.64; H6 -2.46 -0.15 2.66; Al(s) -0.86 0.57 -0.42; Rh(s) 0.05 -1.79 -0.07; Rh(s) 1.67 0.49 -0.08; Rh(s) -1.79 2.95 -0.08; Rh(s) -3.42 0.62 -0.04"}}, "run_times": ["a search for a fragment's poses with the learned potential PET-MAD (70 atoms): 281 s on 16 vCPUs (Intel Xeon).", "a search for a step's saddles with the learned potential PET-MAD (70 atoms): 468 s on 16 vCPUs (AMD EPYC).", "rev-vdW-DF2 search for a saddle and its ends in our DFT code, with the learned potential PET-MAD choosing the steps, 2 runs (70 atoms): 218 to 385 s each on 16 vCPUs (AMD EPYC).", "rev-vdW-DF2 relaxation of a slab in our DFT code (64 atoms): 21 s on 16 vCPUs (AMD EPYC).", "rev-vdW-DF2 single point on a slab in our DFT code, with a search for lower electronic states, 3 runs (64 to 70 atoms): 12 to 213 s each on 16 vCPUs (AMD EPYC, Intel Xeon).", "r²SCAN+rVV10 single point on a slab in our DFT code, with a search for lower electronic states, 2 runs (64 to 70 atoms): 55 to 98 s each on 16 vCPUs (AMD EPYC).", "optB88-vdW single point on a slab in our DFT code, with a search for lower electronic states, 2 runs (64 to 70 atoms): 19 to 28 s each on 16 vCPUs (AMD EPYC).", "RPBE single point on a slab in our DFT code, with a search for lower electronic states, 2 runs (64 to 70 atoms): 16 to 18 s each on 16 vCPUs (AMD EPYC).", "searches for saddles and their ends with a learned potential, and not DFT (70 atoms): 17 s on one shared H100.", "rev-vdW-DF2 force constants of an adsorbate by finite differences in our DFT code (70 atoms): 537 s on 16 vCPUs (AMD EPYC)."]}